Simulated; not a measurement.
{"formula": "MgFeCrO4", "space_group": "Imma", "property": "effective masses", "method": {"name": "r²SCAN+U without spin–orbit coupling or phonons, as the bare bands' conductivity masses, averaged over each edge's carriers at 300 K", "program": "The DFT code and BoltzTraP2 26.3.1", "known_error": "We have no test on magnets, whose masses depend strongly on the functional and the U."}, "notes": ["A carrier's mass is the harmonic mean over directions.", "The distance to the next band is the least at one k-point, among the states within 0.1 eV of the edge.", "A density-of-states mass is that of one band with both spins which would hold as many carriers.", "The moments are held in their order, which a real crystal may have lost at 300 K. Another order, even of nearly the same energy, can halve or double a heavy mass.", "These masses can depend strongly on the U, and with the same U two codes differed by a quarter in one of our tests. Real carriers in such a crystal may hop as small polarons, which are left out.", "Coordinates of k are in the reciprocal axes of the conventional cell.", "The remaining notes are on the crystal's structure and ground state.", "In our tests on oxides, the gap in r²SCAN with a U missed measured ones by 0.5 eV on average, and was about as often too wide as too narrow.", "r²SCAN+U can choose the wrong magnetic order, or give one to a crystal that really has none."], "caution": "Some of these results are doubtful; see the notes after them.", "values": {"electron_mass_mₑ": 2.5, "electron_masses_by_direction_mₑ": {"along a": 0.9, "along b": 16, "along c": 38}, "electron_density_of_states_mass_mₑ": 3.4, "effective_density_of_conduction_states_at_300_K_per_cm3": 1.6e+20, "conduction_bottom_at": "zone-boundary point k = (0, 0, 1)", "distance_to_the_next_conduction_band_of_its_spin_eV": 0.17, "distance_to_the_conduction_bottom_of_the_other_spin_eV": 1.93, "hole_mass_mₑ": 2.0, "hole_masses_by_direction_mₑ": {"along c": 1.8, "along b": 2.0, "along a": 2.1}, "hole_density_of_states_mass_mₑ": 1.2, "effective_density_of_valence_states_at_300_K_per_cm3": 3.2e+19, "valence_top_at": "zone-boundary point k = (0, 0, 1)", "distance_to_the_next_valence_band_of_its_spin_eV": 0.2, "distance_to_the_valence_top_of_the_other_spin_eV": 0.54}, "structure": {"cell": {"a": 5.944, "b": 5.956, "c": 8.386}, "sites": [["Mg", "4e", 0, 0.25, 0.6267], ["Fe", "4c", 0.25, 0.25, 0.25], ["Cr", "4a", 0, 0, 0], ["O", "8h", 0, 0.0192, 0.2378], ["O", "8i", 0.2257, 0.25, 0.0076]], "relaxed_in": "r²SCAN+U (U = 2.5 eV on Fe and 1 eV on Cr)", "starting_structure": "a calculated one from the Materials Project"}, "ground_state": {"method": "r²SCAN+U", "program": "dft", "energy_above_hull_meV_per_atom": 21, "magnetic_order": "ferrimagnetic"}, "notes_on_the_results": {"notes": ["The gap of these bands, 1.64 eV, is well under HSE06's, 2.74, but HSE06 can overstate the gaps of such compounds, so either may be the nearer."]}, "run_times": {"this_property": ["r²SCAN+U single point with band energies, 5 runs (14 atoms, 300 k-points, spin-polarised): from 14 s (bands at 64 k-points) to 37 s (bands at 320 k-points) on 16 vCPUs (AMD EPYC), summing to 2.1 min.", "BoltzTraP2, band interpolation and Boltzmann transport (14 atoms, 8 bands, 526 irreducible k-points): 10 s on 4 vCPUs (AMD EPYC).", "Together these used 34 vCPU-minutes."]}}